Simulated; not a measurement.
{"formula": "Ba2Zn3Sn4Ge", "space_group": "P-4m2", "property": "optical response and colour of a metal", "method": {"name": "r²SCAN", "program": "dft", "known_error": "In our tests on 21 metals, its reflectance near 633 nm missed the measured one by 4 percentage points in the median, but by 19 to 28 in copper, TiN and AuAl₂, and in an earlier test by 38 in VN."}, "notes": ["The spectrum is that of independent particles, without local fields or spin–orbit coupling. The free electrons' damping isn't calculated, but taken as 0.1 eV. The transitions between bands are smeared by 0.1 eV, and their lifetimes, which would smooth peaks and dips, are left out.", "A reflectance is a flat surface's at normal incidence, and the colour is that of its mirror reflection in daylight. They and ε are means over polarisations. The film is free-standing and has that mean ε, and the sunlight is AM1.5G. The sphere is far smaller than the wavelength, and a value for a range is a mean over photon energy.", "The lowest plasmon is taken as the first energy at which ε₁ rises through zero with an ε₂ under 2, or under 5 if that zero is sharp. The strongest peak of energy loss can lie far higher. Over 8 eV ε₁ often grazes zero, so the plasmon can be many eV wide, and another zero could have counted. Its energy hasn't been tested against measurement."], "values": {"unscreened_plasma_energy_of_free_electrons_eV": 4.76, "least_unscreened_plasma_energy_over_polarisations_eV": 0.96, "polarisation_of_plasmon_and_onset": "across c", "lowest_plasmon_eV": 11.51, "interband_onset_eV": null, "reflectance_percent": {"450 nm": 57, "550 nm": 57, "633 nm": 57, "650 nm": 58}, "permittivity_at_633_nm": {"ε1": 1.6, "ε2": 23}, "interband_ε2": {"0.5 eV": 38, "0.75 eV": 23, "1 eV": 22, "1.25 eV": 21, "1.5 eV": 24, "2 eV": 22, "3 eV": 17, "5 eV": 5.9}, "colour_CIELAB": {"L*": 80, "a*": 1, "b*": 0, "C*": 1}, "sunlight_absorbed_by_an_opaque_piece_percent": 40, "daylight_through_a_10_nm_film_percent": 20, "width_of_hyperbolic_range_eV": 0.32, "absorption_of_a_small_sphere_in_water_um2_per_um3": {"400 to 700 nm": 13, "700 to 1350 nm": 4.3}, "mean_interband_ε2_from_800_to_2500_nm": 23}, "structure": {"cell": {"a": 4.904, "c": 10.905}, "sites": [["Ba", "2g", 0, 0.5, 0.2436], ["Zn", "1a", 0, 0, 0], ["Zn", "2g", 0, 0.5, 0.6286], ["Sn", "1c", 0.5, 0.5, 0.5], ["Sn", "1d", 0, 0, 0.5], ["Sn", "2g", 0, 0.5, 0.8752], ["Ge", "1b", 0.5, 0.5, 0]], "relaxed_in": "r²SCAN", "starting_structure": "a calculated one from the Alexandria database"}, "ground_state": {"method": "r²SCAN", "program": "dft", "energy_above_hull_meV_per_atom": 34, "magnetic_order": "none"}, "notes_on_the_results": {"notes": ["The free electrons' plasma energy is 4.76 eV (5.8 across c and 1.0 along c). The plasmon is given for light polarised across c, where the crystal conducts best. With the transitions between bands, the lowest plasmon lies at 11.51 eV, where that polarisation's ε₁ rises through zero and ε₂, with the free electrons' part, is 0.49.", "Up to 8 eV, the mean ε₂ of the transitions between bands has a local peak of 26 at 1.6 eV. For light polarised across c, the ε₂ of the transitions between bands is already over 1 at 0.3 eV, the lowest energy that is looked at, so no onset is given. A clear window, in which it stays under 1 just above the plasmon, is looked for only where the plasmon lies under 5 eV.", "At 633 nm, by axis, ε is −5.3 + 21i across c and 15 + 26i along c. Depending on the polarisation, it reflects 60% across c and 53% along c, a contrast of 6 points by the unrounded values.", "The absorption of a small sphere of it in water has no strong, clear peak between 0.5 and 5 eV, but rises to 86 μm² per μm³ by 5 eV. The sphere's plasmon needs ε₁ near −3.5 and a small ε₂.", "From 0.49 eV to 0.81 eV the crystal is hyperbolic: ε₁ is negative for one polarisation and positive for another, and in both larger in size than ε₂. The loss matters least at 0.60 eV, where ε is −78 + 51i across c and 19 + 11i along c. Its lower end is set by the positive ε₁, and just beyond it ε is 15 + 15i along c. Its upper end is set by the negative ε₁, and just beyond it ε is −34 + 34i across c."]}, "run_times": {"this_property": ["r²SCAN single point with independent-particle optics (10 atoms, 256 k-points, 128-point k-mesh for the optics, 148 bands, k·p interpolation between the k-points): 2.4 min on 4 vCPUs (AMD EPYC)."]}}